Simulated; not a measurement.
{"formula": "FeZrCl6", "space_group": "C2/c", "property": "band gap and magnetic moments under pressure", "method": {"name": "r²SCAN+U+rVV10 (U = 2.5 eV on Fe), from cells of slightly less and more volume with the shape and atoms relaxed, at 0 K", "program": "dft", "known_error": "In our tests of r²SCAN on nine mostly stiff crystals without moments, the gap's dE/d ln V was on average 1.0 eV from the measured one and its dE/dP 7 meV per GPa, though a soft crystal's error per GPa can be many times that, and those tests say nothing of a magnet's slopes."}, "notes": ["Its molecules, chains or layers are only weakly bound to one another, so the modulus, and any slope per GPa, is rough.", "The remaining notes are on the crystal's structure and ground state.", "The crystal's structure is within 0.1 Å of space group P-31c.", "In our tests on five chlorides and bromides, the gap in r²SCAN with a U was up to 1.5 eV too narrow.", "r²SCAN+U+rVV10 can choose the wrong magnetic order, or give one to a crystal that really has none.", "With a U, an order of the d orbitals can distort a crystal far more than it really does."], "caution": "Some of these results are doubtful; see the notes after them.", "structure": {"cell": {"a": 6.286, "b": 10.877, "c": 11.71, "beta": 90.19}, "sites": [["Fe", "4e", 0, 0.0005, 0.25], ["Zr", "4e", 0, 0.3366, 0.25], ["Cl", "8f", 0.1466, 0.1677, 0.3698], ["Cl", "8f", 0.1738, 0.49, 0.3731], ["Cl", "8f", 0.175, 0.1577, 0.8698]], "relaxed_in": "r²SCAN+U+rVV10 (U = 2.5 eV on Fe)", "starting_structure": "a measured one from the Crystallography Open Database"}, "values": {"gap_slope_with_pressure_meV_per_GPa": -41.9, "gap_slope_with_log_volume_eV": 0.66, "least_direct_gap_slope_with_log_volume_eV": 0.47, "log_moment_slope_with_log_volume": 0.0, "hydrostatic_bulk_modulus_GPa": 15.8}, "ground_state": {"method": "r²SCAN+U+rVV10", "program": "dft", "energy_above_hull_meV_per_atom": 0, "band_gap_eV": 2.74, "magnetic_order": "antiferromagnetic", "kind_of_order_is_decided_in_this_method": false}, "notes_on_the_results": {"notes": ["With 2% less and more volume (steps of 0.02 in ln V), and the shape and atoms relaxed, in the same magnetic order, the pressure changes by +0.34 and −0.29 GPa, which is a bulk modulus of 15.8 GPa. Each 1% of volume changes a by 0.22%, b by 0.23% and c by 0.55%, and the angles too.", "The r²SCAN+U+rVV10 gap changes by −14 meV when squeezed and by +13 meV when stretched, so dE/d ln V is 0.66 eV and dE/dP is −41.9 meV per GPa.", "The least direct gap changes by −9 meV when squeezed and by +9 meV when stretched, so its dE/d ln V is 0.47 eV and its dE/dP is −29.6 meV per GPa.", "The integral of the spin density's size, which is 0.51 μB per atom, changes by 0.00% when squeezed and by 0.00% when stretched, so d ln m/d ln V is 0.00.", "Its elastic constants didn't settle whether the structure is mechanically stable, and these results are for it with its symmetry kept.", "A slope of under 1 eV in the volume is within the method's error, so even its sign is unsure.", "The remaining notes are on the crystal's structure and ground state.", "The crystal's relaxation began in space group P-31c with 16 atoms in the primitive cell, and didn't keep that symmetry.", "The magnetic order is undecided, since the lowest states are too close to rank with confidence.", "The gap depends on the order: in r²SCAN+U+rVV10 and on the same k-points, another state, with a net moment of 4.0 μB per formula unit, has a gap that is 0.06 eV narrower."]}, "run_times": {"this_property": ["r²SCAN+U+rVV10 relaxation in a fixed cell, 7 runs (16 atoms, 108 k-points, spin-polarised): from 47 s (1 step) to 2.9 min (6 steps) on 16 vCPUs (AMD EPYC), summing to 13 min.", "r²SCAN+U+rVV10 single point with band energies, 3 runs (16 atoms, 108 k-points, spin-polarised): from 40 s (bands at 32 k-points) to 47 s (bands at 33 k-points) on 16 vCPUs (AMD EPYC), summing to 2.1 min.", "Together these used 4.1 vCPU-hours."]}}